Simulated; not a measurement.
{"formula": "Na6HF5", "space_group": "C2/m", "property": "electric field gradients and quadrupole couplings", "method": {"name": "r²SCAN", "program": "dft", "known_error": "In our tests on 74 crystals, 83 quadrupole couplings of various elements lay typically 10% from the measured ones, and within 25% four times in five, though small ones can be far off."}, "notes": ["The gradients are for atoms at rest. Vzz is the tensor's principal value of largest size. A coupling is the size of eQVzz/h, for the isotope's tabulated quadrupole moment Q (Stone, IAEA, INDC(NDS)-0833, 2021). A site's number counts its element's sites in the structure's order.", "Our tests had no ²H.", "The remaining notes are on the crystal's structure and ground state.", "The gap in r²SCAN is typically 20 to 30% too narrow, by our tests."], "caution": "Some of these results are doubtful; see the notes after them.", "structure": {"cell": {"a": 5.659, "b": 9.801, "c": 5.659, "beta": 109.49}, "sites": [["Na", "4i", 0.2527, 0, 0.7472], ["Na", "8j", 0.2478, 0.3316, 0.7488], ["H", "2a", 0, 0, 0], ["F", "2d", 0, 0.5, 0.5], ["F", "4g", 0, 0.3334, 0], ["F", "4h", 0, 0.1669, 0.5]], "relaxed_in": "r²SCAN", "starting_structure": "a calculated one from the Alexandria database"}, "values": {"sites": {"Na1": {"Vzz_1e21_V_per_m2": -0.026, "asymmetry": 0.88, "Vzz_axis": "at 89° to its shortest bond (to F)", "isotope": "23Na", "quadrupole_coupling_size_MHz": 0.066, "highest_NQR_line_MHz": 0.037}, "Na2": {"Vzz_1e21_V_per_m2": 0.026, "asymmetry": 0.43, "Vzz_axis": "along its bonds to F and H", "isotope": "23Na", "quadrupole_coupling_size_MHz": 0.065, "highest_NQR_line_MHz": 0.034}, "H": {"Vzz_1e21_V_per_m2": 0.0}, "F1": {"Vzz_1e21_V_per_m2": 0.173, "asymmetry": 0.35}, "F2": {"Vzz_1e21_V_per_m2": 0.148, "asymmetry": 0.01}, "F3": {"Vzz_1e21_V_per_m2": 0.112, "asymmetry": 0.78}}}, "ground_state": {"method": "r²SCAN", "program": "dft", "energy_above_hull_meV_per_atom": 3, "magnetic_order": "none"}, "notes_on_the_results": {"notes": ["At H, Vzz is under 0.005 in size, and is counted as zero.", "Where the asymmetry is near 1, Vzz's sign and axis say little."]}, "run_times": {"this_property": ["r²SCAN single point with electric field gradients (12 atoms, 256 k-points): 8 s on 4 vCPUs (AMD EPYC)."]}}